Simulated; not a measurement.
{"formula": "MgAg2Au6", "space_group": "C2/m", "property": "relaxed structure and formation energy", "method": {"name": "r²SCAN", "program": "dft", "known_error": "On alloys and other crystals with few anions or none in our tests, it missed measured formation enthalpies by 0.05 eV per atom and volumes by 1.5% on average. Its competing phases and elements may have used any of our builds. Put on one zero, their energies agreed within 0.13 meV per atom in nine of ten, but about one magnetic run in fifty ended in another state."}, "notes": ["The values with spin–orbit coupling rest on a further run, with no atom moved. All the others leave it out.", "The hull is built from a list of measured and predicted phases of these elements, in the same method. Most of those were relaxed by a learned potential and then loosely by DFT, which in a few left the potential's cell as it was.", "In our tests the cohesive energies of 22 transition metals missed by 0.4 eV per atom on average, and a compound carries its elements' errors in proportion.", "The states at the Fermi level are averaged over about 0.1 eV.", "A label such as Au1 counts that element's sites, in the structure's order.", "The formation energy is relative to hcp Mg, fcc Ag and fcc Au.", "Our list of phases has no other structure of this formula, so none was compared."], "caution": "Some of these results are doubtful; see the notes after them.", "values": {"formation_energy_eV_per_atom": -0.155, "energy_above_hull_meV_per_atom": 67, "cohesive_energy_eV_per_atom": 3.26, "band_gap_eV": 0.0, "states_at_fermi_level_per_eV_per_atom": 0.28, "unenhanced_sommerfeld_coefficient_mJ_per_K2_per_mol_of_atoms": 0.66, "density_g_per_cm3": 14.67, "volume_Å3_per_atom": 17.88, "magnetic_order": "none", "formation_energy_with_spin_orbit_eV_per_atom": -0.159, "band_gap_with_spin_orbit_eV": 0.0, "states_at_fermi_level_with_spin_orbit_per_eV_per_atom": 0.29, "dimensions_of_bonding": 3, "is_polar": false, "nearest_neighbours_Å": {"Au–Au": 2.7, "Mg–Ag": 2.78}, "neighbours": {"Mg": "2 Ag at 2.78 Å and 12 Au (4 at 3.04, 4 at 3.05 and 4 at 3.07 Å)", "Ag": "1 Mg at 2.78 Å, 1 Ag at 2.80 Å and 12 Au at 3.04 to 3.08 Å", "Au1": "5 Au (1 at 2.71, 2 at 2.73 and 2 at 2.79 Å), 2 Mg at 3.04 Å and 4 Ag (2 at 3.05 and 2 at 3.08 Å)", "Au2": "5 Au (1 at 2.70, 2 at 2.73 and 2 at 2.79 Å), 4 Ag (1 at 3.04, 2 at 3.06 and 1 at 3.07 Å) and 2 Mg at 3.05 and 3.07 Å"}, "lowest_mixture_of_other_formulas": [{"formula": "Mg3Au10", "space_group": "P6_3/m", "share_of_atoms": 0.481, "formation_energy_eV_per_atom": -0.382, "structure_is_by_analogy": true}, {"formula": "Ag2Au3", "space_group": "P4/m", "share_of_atoms": 0.37, "formation_energy_eV_per_atom": -0.071, "structure_is_from": "OQMD"}, {"formula": "AgAu", "space_group": "P4/mmm", "share_of_atoms": 0.148, "formation_energy_eV_per_atom": -0.079, "structure_is_by_analogy": true}], "energy_above_that_mixture_meV_per_atom": 67}, "structure": {"cell": {"a": 7.294, "b": 8.207, "c": 5.45, "beta": 99.44}, "sites": [["Mg", "2a", 0, 0, 0], ["Ag", "4i", 0.3327, 0, 0.3329], ["Au", "4h", 0, 0.165, 0.5], ["Au", "8j", 0.1672, 0.3336, 0.1656]], "relaxed_in": "r²SCAN", "before_relaxation": {"source": "a calculated one from the Alexandria database", "space_group": "C2/m", "cell": {"a": 8.46, "b": 7.996, "c": 5.159, "beta": 107.58}, "sites": [["Mg", "2a", 0, 0, 0], ["Ag", "4i", 0.3316, 0, 0.3363], ["Au", "4h", 0, 0.1727, 0.5], ["Au", "8j", 0.1661, 0.324, 0.1645]]}}, "notes_on_the_results": {"notes": ["DFT reaches this structure both by itself and after a learned potential has taken the relaxation's first steps. No distortion of lower symmetry was looked for, except any that an order of spins or orbitals brings, so the crystal may be unstable against one.", "The crystal's relaxation moved far from the starting structure.", "The crystal's structure is within 0.1 Å of space group R-3m.", "No lower state came from starting with parallel spins."]}, "run_times": {"relaxation_and_ground_state": ["The learned potential PET-MAD, first guess at the structure, which DFT may not use (9 atoms): 14 s on 4 vCPUs (AMD EPYC).", "r²SCAN single point, 3 runs (9 atoms): from 15 s (60 k-points, spin-polarised) to 23 s (48 k-points, spin-polarised) on 4 vCPUs (Intel Xeon), summing to 53 s.", "r²SCAN single point, 2 runs (9 atoms, 240 k-points, spin-polarised, light settings): 5 s each on 16 vCPUs (AMD EPYC).", "r²SCAN relaxation, 3 runs (9 atoms): from 11 s (240 k-points, 9 steps) to 33 s (540 k-points, 5 steps) on 16 vCPUs, summing to 60 s.", "r²SCAN relaxation (9 atoms, 96 k-points, 7 steps): 26 s on 4 vCPUs (Intel Xeon).", "r²SCAN single point with band energies (9 atoms, 270 k-points, bands at 374 k-points): 27 s on 16 vCPUs (Intel Xeon).", "r²SCAN single point with density of states (9 atoms, 147 k-points, 1,176-point k-mesh for the density of states): 19 s on 16 vCPUs (Intel Xeon).", "r²SCAN+SOC single point with density of states (9 atoms, 147 k-points, 1,176-point k-mesh for the density of states): 81 s on 16 vCPUs (Intel Xeon).", "Together these used 59 vCPU-minutes."]}}